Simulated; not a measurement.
{"material": "Fm-3m ZrO₂(110), distorted by relaxation, on Fm-3m TiN(100)", "what": "A dielectric film's permittivity, and the inverse capacitance of its ideal interface, calculated in r²SCAN+rVV10", "check_against_measurements": "The interface capacitance from this method failed its check against measurements, so it is only an ideal, abrupt interface's and shouldn't be taken for a real device's. On six measured capacitors it did worse than guessing, being about 60 m²/F too low for two of amorphous Al₂O₃, for which sapphire stood in, and from 7 too low to 9 too high for the others. The permittivities were far better than guessing, but also missed the bars that were set beforehand: the static one through a few crystals with soft modes, and the electronic one narrowly.", "cell": {"method": "Both lattices are from r²SCAN+rVV10 in VASP, and the electrode is strained to fit the film. This is the pair's smallest fit, whose faces needn't be those that would grow. The learned potential PET-MAD, with D3's dispersion, relaxed 32 placings and chose the endings and how the two lie. r²SCAN+rVV10 in our DFT code then relaxed the stack to 0.01 eV/Å, within any symmetry that it nearly had, and with the electrode's last 3 Å held where that potential left it. The DFT runs have no spin. It wasn't searched for unstable modes, and nothing tests whether the two would react.", "film": {"bulk_lattice_lengths_A": [5.081, 5.081, 5.081], "atoms": 108, "thickness_between_outer_atoms_A": 20.5, "plane_at_the_interface_before_relaxing": "3 Zr and 6 O"}, "electrode": {"bulk_lattice_lengths_A": [4.233, 4.233, 4.233], "atoms": 60, "thickness_between_outer_atoms_A": 8.6, "plane_at_the_interface_before_relaxing": "6 Ti and 6 N", "strain_in_the_plane": "+4.0% and −2.0%"}, "shortest_distance_across": "2.01 Å, from the electrode's Ti to the film's O"}, "warnings": ["Some of these results are doubtful; see the notes after them."], "definitions": "The permittivity is along the film's normal. For a film of thickness t, 1/C per area is t/(ε ε₀) plus this one interface's inverse capacitance, and a capacitor's other interface adds its own. t counts from where the film would begin if all its atoms had the density of its middle, and each Å by which that plane is moved into the film adds 11.29/ε m²/F. A negative value only means that the film acts thinner than t. The added oxide thickness is the same quantity in Å of SiO₂. The electrode's imperfect screening is included. A small part of that, the Fermi level's rise within its bands, was worked out from its levels outside the program. Here t counts from 1.43 Å above the electrode's highest atom. Our DFT code's own output counts t from the input's dielectric_boundary, midway between the two sides, and lacks that small part, so it prints another value.", "with_relaxed_ions": {"method": "r²SCAN+rVV10, on 4×3 k-points with 0.15 eV of Gaussian smearing. A charged sheet over the film draws in 3×10¹² holes per cm², and the values come from a straight line through the potential's change in the film. The ions relax in its field, at 0 K, with the film free along its normal and in shear but clamped in its plane. Constant forces cancel those that the first relaxation left. Electrons were tried first, with frozen ions, and gave no value.", "program": "Our DFT code (PAW, 500 eV)", "known_error": "The permittivity was a median of 4% from measurements at room temperature, on 39 crystals, but four of the five measured above 30 came out 18 to 110% too high. The inverse capacitance failed its check, and in trials on about 40 stacks a thicker film, a tighter relaxation or an electrode's finer k-mesh moved it by up to 0.8 m²/F, but for one that then fell into another structure.", "warnings": ["Some of these results are doubtful; see the notes after them."], "why_null": "The film is too thin or uneven for one permittivity, which varies by 14% in its middle.", "errors_from_the_lines_bend_and_any_leak_alone": {"permittivity": 7.0, "inverse_capacitance_m2_per_F": 0.4}, "static_permittivity": null, "inverse_interface_capacitance_m2_per_F": 1.3, "added_oxide_thickness_A": 0.5, "notes_on_the_results": {"warnings": ["The gate stack's results may be inaccurate because the permittivity varies by 14.1% near the middle of the film. Use a thicker film of one material.", "So high a permittivity rests on a soft mode, and is very sensitive to the lattice and the temperature."]}}, "with_frozen_ions": {"method": "r²SCAN+rVV10, on 4×3 k-points with 0.15 eV of Gaussian smearing. A charged sheet over the film draws in 3×10¹² holes per cm², and the values come from a straight line through the potential's change in the film. The ions are frozen. Electrons were tried first, with frozen ions, and gave no value.", "program": "Our DFT code (PAW, 500 eV)", "known_error": "The permittivity was 5% too high on average, against 36 measured crystals. This inverse capacitance wasn't compared with measurements. A k-mesh twice as fine moved it by up to 0.3 m²/F on ten electrodes. VASP repeated it within 0.5 on five of the six stacks that had a value in both codes.", "errors_from_the_lines_bend_and_any_leak_alone": {"permittivity": 0.02, "inverse_capacitance_m2_per_F": 0.1}, "electronic_permittivity": 5.32, "inverse_interface_capacitance_m2_per_F": 1.3, "added_oxide_thickness_A": 0.5}, "bulk_crystal": {"method": "The dielectric response of the film's bulk crystal in r²SCAN+rVV10, along the film's normal, at 0 K and in a fixed cell", "program": "our DFT code", "known_error": "Against measurements, the electronic value was 5% too high on average (41 crystals). The static one was a median of 5% off (43), but up to 60% too high where a mode is soft, and over three times too high in rutile.", "pressure_at_this_lattice_GPa": -0.4, "static_permittivity": 37.8, "electronic_permittivity": 5.33}, "structure": {"about": "As relaxed above. The first 108 atoms are the film's.", "cell_in_the_plane_A": [[3.593, 5.081], [-7.185, 5.081]], "symbols": "Zr O O Zr O O Zr O O Zr O O Zr O O Zr O O Zr O O Zr O O Zr O O Zr O O Zr O O Zr O O Zr O O Zr O O Zr O O Zr O O Zr O O Zr O O Zr O O Zr O O Zr O O Zr O O Zr O O Zr O O Zr O O Zr O O Zr O O Zr O O Zr O O Zr O O Zr O O Zr O O Zr O O Zr O O Zr O O Zr O O Ti N Ti N Ti N Ti N Ti N Ti N Ti N Ti N Ti N Ti N Ti N Ti N Ti N Ti N Ti N Ti N Ti N Ti N Ti N Ti N Ti N Ti N Ti N Ti N Ti N Ti N Ti N Ti N Ti N Ti N", "positions_A": "-1.79 7.24 36.63; -3.59 8.54 36.90; -3.59 6.11 36.96; -3.59 4.75 35.34; -1.79 5.93 35.09; -5.38 3.41 35.06; -1.79 7.65 33.10; -3.59 9.19 33.28; -3.59 6.66 33.14; -3.59 5.17 31.49; -1.79 6.23 31.38; -5.38 3.70 31.41; -1.79 7.75 29.57; -3.59 9.26 29.62; -3.59 6.71 29.59; -3.59 5.22 27.82; -1.80 6.29 27.79; -5.38 3.75 27.80; -1.78 7.77 26.00; -3.60 9.28 26.00; -3.59 6.74 25.97; -3.59 5.26 24.19; -1.76 6.29 24.21; -5.41 3.76 24.20; -1.74 7.73 22.47; -3.68 9.26 22.36; -3.54 6.74 22.42; -3.57 5.21 20.55; -1.75 6.27 20.61; -1.75 8.79 20.67; -1.79 7.70 19.00; -3.42 9.25 18.83; -3.52 6.71 18.91; -4.00 4.57 16.65; -0.39 7.55 16.47; -2.50 8.98 16.45; -5.38 7.24 36.63; 0.01 3.46 36.90; 0.00 1.03 36.96; -3.59 9.83 35.34; -5.38 5.93 35.08; 1.80 3.41 35.06; 1.80 2.57 33.09; 0.01 4.10 33.28; 0.00 1.58 33.14; 0.00 0.09 31.49; -5.38 6.23 31.39; 1.80 3.70 31.41; 1.80 2.67 29.56; 0.00 4.18 29.62; 0.01 1.63 29.60; 0.01 0.15 27.83; -5.38 6.29 27.80; 1.80 3.75 27.80; 1.80 2.71 25.98; 0.01 4.19 26.00; 0.01 1.65 25.99; -0.01 0.15 24.20; -5.40 6.29 24.15; 1.79 3.74 24.18; 1.80 2.68 22.32; 0.04 4.18 22.34; -0.04 1.64 22.36; 0.04 0.17 20.63; -5.34 6.21 20.76; 1.70 3.68 20.42; -5.22 7.83 18.52; -0.40 4.16 18.57; 0.15 1.67 18.86; 0.03 0.37 17.17; -5.20 6.31 16.98; 1.75 4.18 17.13; -1.79 2.16 36.63; -3.59 3.46 36.90; 0.01 6.11 36.96; 0.01 4.75 35.34; 1.80 5.93 35.09; -1.79 3.41 35.06; -1.79 2.57 33.09; -3.59 4.10 33.28; 0.00 6.66 33.14; 0.01 5.17 31.49; 1.80 6.23 31.38; -1.79 3.70 31.41; -1.79 2.67 29.57; -3.59 4.18 29.62; 0.01 6.72 29.58; 0.01 5.23 27.82; -1.78 1.21 27.80; -1.79 3.75 27.80; -1.78 2.70 26.00; -3.59 4.19 25.99; 0.01 6.73 26.02; 0.04 5.21 24.17; 1.81 6.29 24.22; -1.76 3.75 24.19; -1.81 2.71 22.42; -3.57 4.19 22.42; 0.04 6.70 22.41; 0.00 5.09 20.43; 1.80 6.26 20.45; -1.83 3.73 20.61; -1.78 2.61 18.81; -3.69 4.06 18.71; -0.03 6.58 18.80; 0.04 5.51 16.88; -1.60 1.60 16.95; -2.00 5.04 16.54; 0.32 3.27 6.17; 2.41 3.70 6.00; 2.41 3.69 8.16; 0.32 3.27 8.14; 0.32 3.28 10.25; 2.41 3.70 10.25; 2.43 3.70 12.34; 0.31 3.27 12.35; 0.33 3.23 14.32; 2.41 3.67 14.43; -4.47 6.66 6.17; -2.38 7.08 6.00; -2.38 7.08 8.16; -4.47 6.66 8.14; -4.49 6.65 10.25; -2.38 7.08 10.25; -2.38 7.09 12.33; -4.48 6.65 12.35; -4.52 6.72 14.37; -2.40 7.06 14.38; -2.08 4.96 6.17; 0.02 5.39 6.00; 0.02 5.39 8.16; -2.08 4.96 8.14; -2.07 4.97 10.24; 0.02 5.39 10.27; 0.00 5.42 12.41; -2.08 4.97 12.35; -1.99 4.99 14.45; 0.08 5.38 14.62; 2.11 5.81 6.17; 0.62 1.16 6.00; 0.61 1.15 8.16; 2.11 5.81 8.14; 2.11 5.81 10.24; 0.61 1.15 10.26; 0.62 1.11 12.36; 2.11 5.82 12.35; 2.12 5.88 14.35; 0.57 1.15 14.54; -2.68 9.20 6.17; -4.17 4.54 6.00; -4.18 4.54 8.16; -2.68 9.20 8.14; -2.68 9.20 10.24; -4.18 4.54 10.26; -4.16 4.53 12.40; -2.68 9.19 12.36; -2.76 9.10 14.46; -4.15 4.58 14.50; -0.28 7.50 6.17; -1.78 2.85 6.00; -1.78 2.85 8.16; -0.28 7.50 8.14; -0.28 7.50 10.23; -1.78 2.85 10.25; -1.80 2.87 12.32; -0.28 7.51 12.35; -0.28 7.50 14.46; -1.77 2.87 14.38"}, "notes_on_the_results": {"warnings": ["In the film's middle, bonds have changed by 0.10 Å rms and the spacing by +0.5%. So it is no longer quite the named crystal."]}, "run_times": ["structure search with the learned potential PET-MAD and D3 (168 atoms): 430 s on 16 vCPUs (AMD EPYC).", "r²SCAN+rVV10 relaxation of the stack in our DFT code (168 atoms): 805 s on 32 vCPUs (AMD EPYC).", "r²SCAN+rVV10 gating of the stack with frozen ions in our DFT code, 2 runs (168 atoms): 413 to 515 s each on 32 vCPUs (AMD EPYC).", "r²SCAN+rVV10 gating of the stack with relaxed ions in our DFT code (168 atoms): 1,792 s on 60 vCPUs (Intel Xeon).", "r²SCAN+rVV10 dielectric response of the bulk crystal in our DFT code (3 atoms): 14 s on 16 vCPUs (AMD EPYC)."]}